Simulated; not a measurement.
{"formula": "CsPuSbO6", "space_group": "Imma", "property": "relaxed structure and formation energy", "method": {"name": "r²SCAN", "program": "dft", "known_error": "On compounds of Pa to Cm in our tests, with or without rVV10, it missed over 50 measured formation enthalpies by 0.07 to 0.08 eV per atom and 147 volumes by 2.2% on average."}, "notes": ["A learned potential took the relaxation's first steps, and DFT finished it. No distortion of lower symmetry was looked for, except any that an order of spins or orbitals brings, so the crystal may be unstable against one.", "The values with spin–orbit coupling rest on a further run, with no atom moved and the spins started along c. All the others leave it out. With Pa to Cm we haven't tested the coupling's effect on the formation energy against measurement, and it can differ much between functionals and between programs.", "The hull is built from a list of measured and predicted phases of these elements, in the same method. Most of those were relaxed by a learned potential and then loosely by DFT, which in a few left the potential's cell as it was.", "In our tests the cohesive energies of Th to Cm missed by up to 1 eV per atom.", "The density takes Pu's mass number as 244.", "A label such as O1 counts that element's sites, in the structure's order.", "Our list of phases has no other structure of this formula, so none was compared.", "A partly filled 5f shell has several states in r²SCAN, and a calculation can end in one that is up to 0.1 eV per atom above the lowest, with another gap and another ranking of the magnetic orders.", "The moments on plutonium are the spins alone, without the orbital moment, which opposes the spin and is usually as large or larger. The real moments on plutonium, and their order, may be quite different, or they may vanish.", "Plutonium has no stable isotope, so this crystal is radioactive.", "Its two gaps alone don't show whether spin–orbit coupling has inverted the bands.", "With spin–orbit coupling a gap in r²SCAN is usually too narrow, unless the bands are inverted, so it needn't be nearer the real one than the gap without.", "r²SCAN can choose the wrong magnetic order, or give one to a crystal that really has none."], "values": {"formation_energy_eV_per_atom": -2.162, "energy_above_hull_meV_per_atom": 40, "cohesive_energy_eV_per_atom": 4.77, "band_gap_eV": 0.71, "gap_is_direct": false, "least_direct_gap_eV": 0.8, "density_g_per_cm3": 6.49, "volume_Å3_per_atom": 16.91, "magnetic_order": "antiferromagnetic", "kind_of_order_is_decided_in_this_method": true, "net_moment_μB_per_formula_unit": 0.0, "formation_energy_with_spin_orbit_eV_per_atom": -2.208, "band_gap_with_spin_orbit_eV": 0.44, "dimensions_of_bonding": 3, "is_polar": false, "nearest_neighbours_Å": {"Sb–O": 1.96, "Pu–O": 2.04, "Cs–O": 3.23}, "neighbours": {"Cs": "12 O at 3.23 to 3.72 Å [6 more O at 3.95 to 3.96 Å]", "Pu": "6 O (4 at 2.04 and 2 at 2.09 Å) [PuO₆ octahedron]", "Sb": "6 O (2 at 1.96 and 4 at 1.99 Å) [SbO₆ octahedron, angles 86 to 94°]", "O1": "2 Sb at 1.96 Å (137° apart) and 1 Cs at 3.23 Å", "O2": "2 Pu at 2.09 Å (138° apart) and 3 Cs (1 at 3.34 and 2 at 3.68 Å)", "O3": "1 Sb at 1.99 Å, 1 Pu at 2.04 Å and 2 Cs at 3.31 and 3.72 Å"}, "shortest_distances_of_other_pairs_Å": {"Sb–Sb": 3.64, "Pu–Sb": 3.78, "Pu–Pu": 3.9}, "lowest_mixture_of_other_formulas": [{"formula": "Cs2Sb4O11", "space_group": "C2/m", "share_of_atoms": 0.472, "formation_energy_eV_per_atom": -1.69}, {"formula": "CsPuO4", "space_group": "P2_1/c", "share_of_atoms": 0.333, "formation_energy_eV_per_atom": -2.418, "structure_is_by_analogy": true}, {"formula": "PuO2", "space_group": "Fm-3m", "share_of_atoms": 0.167, "formation_energy_eV_per_atom": -3.581, "structure_is_from": "the Materials Project"}, {"formula": "O2", "space_group": "C2/m", "share_of_atoms": 0.028, "formation_energy_eV_per_atom": -0.028, "structure_is_from": "the Materials Project"}], "energy_above_that_mixture_meV_per_atom": 40}, "structure": {"cell": {"a": 7.283, "b": 7.791, "c": 10.726}, "sites": [["Cs", "4e", 0, 0.25, 0.6181], ["Pu", "4a", 0, 0, 0], ["Sb", "4c", 0.25, 0.25, 0.25], ["O", "4e", 0, 0.25, 0.3172], ["O", "4e", 0, 0.25, 0.9298], ["O", "16j", 0.1964, 0.066, 0.1262]], "relaxed_in": "r²SCAN", "before_relaxation": {"source": "a calculated one from the Alexandria database", "space_group": "Imma", "cell": {"a": 7.399, "b": 7.876, "c": 10.855}, "sites": [["Cs", "4e", 0, 0.25, 0.6149], ["Pu", "4a", 0, 0, 0], ["Sb", "4c", 0.25, 0.25, 0.25], ["O", "4e", 0, 0.25, 0.3186], ["O", "4e", 0, 0.25, 0.9348], ["O", "16j", 0.1953, 0.0661, 0.1253]]}}, "notes_on_the_results": {"notes": ["Through its 6 O, Pu shares corners with 2 Pu (Pu–O–Pu 138°) and 4 Sb. Through its 6 O, Sb shares corners with 4 Pu and 2 Sb (Sb–O–Sb 137°). That count leaves out Cs.", "The formation energy is relative to bcc Cs, distorted δ-Pu (not its usual form, antiferromagnetic in r²SCAN, unlike the real metal), rhombohedral Sb and O₂ molecules.", "The relaxed crystal is itself among the listed phases, one built by analogy with a form of CsUSbO₆.", "The band gap is indirect, from the zone-boundary point k = (0, 0.5, 0.5) to the zone-boundary point k = (0, 0, 1). The least direct gap lies at the zone-boundary point k = (0, 0, 1). r²SCAN puts the filled 5f levels of plutonium too high and the empty ones too low, so the real gap may be much wider than r²SCAN's, as it was by 1.5 to 2 eV in our tests of three dioxides. Here k is in the reciprocal axes of the conventional cell."]}, "run_times": {"relaxation_and_ground_state": ["The learned potential PET-OMat, first guess at the structure, which DFT may not use (18 atoms): 9 s on 4 vCPUs (AMD EPYC).", "r²SCAN single point, 2 runs (18 atoms): 13 s (5×5×5 k-mesh, light settings) and 21 s (45 k-points, spin-polarised) on 4 vCPUs (AMD EPYC).", "r²SCAN single point, 19 runs (spin-polarised): from 14 s (18 atoms, 128 k-points, light settings) to 3.0 min (36 atoms, 64 k-points, light settings) on 16 vCPUs, summing to 22 min.", "r²SCAN relaxation (18 atoms, 5×5×5 k-mesh, spin-polarised, 6 steps): 57 s on 16 vCPUs (AMD EPYC).", "r²SCAN single point with band energies, 3 runs (18 atoms, spin-polarised): from 22 s (48 k-points, bands at 14 k-points) to 74 s (5×5×5 k-mesh, bands at 115 k-points) on 16 vCPUs, summing to 2.5 min.", "r²SCAN+SOC single point with band energies, 2 runs (18 atoms, 48 k-points): 1.7 min (bands at 14 k-points) and 8.2 min (with a search for the band edges over many further k-points) on 16 vCPUs.", "Together these used 9.4 vCPU-hours."]}}